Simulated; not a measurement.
{"formula": "Ga7BN8", "space_group": "Cm", "property": "point defect", "of": {"defect": "Si on B's site"}, "method": {"name": "HSE06 supercell at one k-point, with the atoms relaxed from where r²SCAN left them after a search in PBEsol, and corrected for its size, with r²SCAN's changes of energy in a larger supercell of 128 atoms", "program": "VASP 6.6.1, with our DFT code for the band gap and the permittivities, and pydefect 0.10.1 for the correction", "known_error": "Twenty donors' levels were 0.13 eV from measured ones on average, but the eight deeper than 0.1 eV were 0.3 off and the worst 1.2; those tests had no larger supercell and no relaxation in the hybrid."}, "notes": ["Charges from +1 to −1 were calculated, in a supercell of 64 atoms whose images lie 9.6 Å apart. There, at one mean-value k-point, away from Γ, VASP relaxed eleven defect structures with PBEsol, and then, with r²SCAN, the best at each charge that the defect held. A relaxation stops, often at its first step in the second functional, once it is predicted to gain under 4 meV more in the first or 8 meV in the second, and that gain is counted. One that runs out of steps may have up to 50 meV left. The size correction (after Kumagai and Oba) uses a static permittivity of 10.2 to 10.7 by axis.", "The remaining notes are on the crystal's structure and ground state.", "The gap in r²SCAN is typically 20 to 30% too narrow, by our tests."], "caution": "Some of these results are doubtful; see the notes after them.", "values": {"host_band_gap_eV": 3.43, "stable_charges": [1, 0], "transition_levels": [{"charges": "+1/0", "above_valence_band_eV": 3.4, "below_conduction_band_eV": 0.03, "kind": "shallow donor"}]}, "structure": {"cell": {"a": 10.127, "b": 6.215, "c": 7.377, "beta": 133.1}, "sites": [["Ga", "2a", 0, 0, 0], ["Ga", "2a", 0.0972, 0, 0.6761], ["Ga", "2a", 0.5184, 0, 0.0025], ["Ga", "4b", 0.2661, 0.2506, 0.5136], ["Ga", "4b", 0.3446, 0.2446, 0.1737], ["B", "2a", 0.5934, 0, 0.6744], ["N", "2a", 0.3287, 0, 0.0038], ["N", "2a", 0.4301, 0, 0.6711], ["N", "2a", 0.792, 0, 0.9683], ["N", "2a", 0.9101, 0, 0.6752], ["N", "4b", 0.0777, 0.2775, 0.5267], ["N", "4b", 0.1548, 0.2452, 0.1754]], "relaxed_in": "r²SCAN", "starting_structure": "an ordered model of a disordered alloy, made by putting other elements into a structure from the Materials Project or the Crystallography Open Database and relaxing it with the learned potential PET-OMat"}, "ground_state": {"method": "r²SCAN", "program": "our DFT code", "energy_above_hull_meV_per_atom": 136, "magnetic_order": "none"}, "notes_on_the_results": {"notes": ["VASP then relaxed the perfect cell and three of the defect's structures in HSE06, on the same lattice. The perfect cell's atoms moved by up to 0.01 Å, which gained 0.00 eV, and the defect's structures were given the same moves beforehand. The valence-band top is the perfect cell's highest level, moved by r²SCAN's step from its k-point to the true top. The gap of 3.43 eV is HSE06's by our DFT code on r²SCAN's structure, plus the 0.03 eV by which relaxing widened it at the cell's k-point.", "With r²SCAN, VASP also relaxed the states that are stable or nearly so in a larger supercell, of 128 atoms whose images lie 11.9 Å apart, and corrected them likewise. That changed their energies by +0.03 eV at +1, +0.02 eV at 0 and +0.51 eV at −1. HSE06 wasn't run in that cell, and its energies at those charges are given the same changes.", "As the Fermi level rises through the gap, the defect's charge goes from +1 to 0. (+1/0) is shallow: no deeper state of its electron was found, and a hydrogen-like model with a calculated band mass of 0.23 free-electron masses binds it by roughly 0.029 eV. No negative state was found to be stable in the gap (though the crossing (+1/−1) lies only 0.35 eV inside the conduction band).", "Counting from the valence-band top, the study from r²SCAN's energies, in HSE06's gap of 3.40 eV on r²SCAN's structure, has (+1/0) shallow, about 0.029 eV from the conduction-band bottom by a hydrogen-like model.", "At a charge of +1, it has 4 N at 1.79 Å, where B had 4 N at 1.64 to 1.70 Å.", "The defect's own relaxation in HSE06 gained 0.00 eV at +1, 0.01 eV at 0 and 0.01 eV at −1.", "At a charge of −1 the larger supercell changed the energy by far more than is usual, so the two cells may have relaxed to different structures, and the energies and levels there are less sure. Only the nearest neighbours are listed, so longer bonds may be left out.", "A shallow level's depth isn't the hybrid's own, since the model takes its mass and permittivity from the study in r²SCAN. HSE06 often makes so wide a gap too narrow, by a few tenths of an eV or, in the widest, by over 2 eV, so levels may lie further from one edge or both than is given, and one just inside the true gap may be missed."]}, "run_times": {"this_property": ["Our DFT code, r²SCAN single point (16 atoms, 63 k-points): 9 s on 4 vCPUs (AMD EPYC 9R45).", "Our DFT code, HSE06 single point with band energies (16 atoms, 63 k-points, bands at 2 k-points): 90 s on 16 vCPUs (AMD EPYC).", "Our DFT code, r²SCAN single point with band energies (16 atoms, 108 k-points, bands at 4 k-points): 35 s on 4 vCPUs (Intel Xeon).", "Our DFT code, r²SCAN DFPT Γ-point phonons, permittivity and Born charges with their ground state (16 atoms, 100 k-points, further k-points of its own for the field's response): 64 s on 16 vCPUs (AMD EPYC).", "pydefect, finite-size charge corrections, 17 runs: 2 to 3 s each on 4 vCPUs, summing to 37 s.", "Its runs, timed or not, include those on the perfect crystal, and the semilocal search for the defect's structures."]}}